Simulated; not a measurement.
{"formula": "PrDyS3", "space_group": "Pnma", "property": "effective masses", "method": {"name": "r²SCAN without spin–orbit coupling or phonons, as the bare bands' conductivity masses, averaged over each edge's carriers at 300 K", "program": "Our DFT code and BoltzTraP2 26.3.1", "known_error": "We have no test with 4f electrons in the core, and in our tests against HSE06 with spin–orbit coupling, r²SCAN's mean masses were 8% off for the electrons of 12 semiconductors and 13% off for the holes of nine, which were mostly too light."}, "notes": ["A carrier's mass is the harmonic mean over directions.", "The distance to the next band is the least at one k-point, among the states within 0.1 eV of the edge.", "Real 4f levels, which are left out, can lie within the gap, and then take the place of a band edge.", "The remaining notes are on the crystal's structure and ground state.", "Pr and Dy are calculated as trivalent, with their 4f electrons held in the core, so those moments and levels are left out. Their PAW files are pslibrary's, regenerated with an added f projector that was set by agreement with VASP."], "structure": {"cell": {"a": 7.431, "b": 4.013, "c": 15.433}, "sites": [["Pr", "4c", 0.1432, 0.25, 0.2005], ["Dy", "4c", 0.2696, 0.25, 0.9566], ["S", "4c", 0.0122, 0.25, 0.3957], ["S", "4c", 0.1499, 0.25, 0.7853], ["S", "4c", 0.3739, 0.25, 0.561]], "relaxed_in": "r²SCAN", "starting_structure": "a calculated one from the Alexandria database"}, "values": {"electron_mass_mₑ": 0.4, "electron_masses_by_direction_mₑ": {"along b": 0.38, "along c": 0.39, "along a": 0.43}, "electron_density_of_states_mass_mₑ": 0.39, "effective_density_of_conduction_states_at_300_K_per_cm3": 6.2e+18, "conduction_bottom_at": "Γ", "distance_to_the_next_conduction_band_eV": 0.61, "hole_mass_mₑ": 0.97, "hole_masses_by_direction_mₑ": {"along a": 0.81, "along b": 0.99, "along c": 1.2}, "hole_density_of_states_mass_mₑ": 1.5, "effective_density_of_valence_states_at_300_K_per_cm3": 4.8e+19, "valence_top_at": "Γ", "distance_to_the_next_valence_band_eV": 0.0}, "ground_state": {"method": "r²SCAN", "program": "our DFT code", "energy_above_hull_meV_per_atom": 1, "magnetic_order_without_4f_moments": "none"}, "notes_on_the_results": {"notes": ["The remaining notes are on the crystal's structure and ground state.", "At its size, the gap in r²SCAN is typically 20 to 40% too narrow, by our tests, and can be under half the real one."]}, "run_times": {"this_property": ["Our DFT code, r²SCAN single point with band energies, 6 runs (20 atoms, 24 k-points): from 18 s (bands at 32 k-points) to 34 s (bands at 320 k-points) on 16 vCPUs (Intel Xeon), summing to 2.6 min.", "BoltzTraP2, band interpolation and Boltzmann transport (20 atoms, 7 bands, 609 irreducible k-points): 14 s on 4 vCPUs (AMD EPYC).", "Together these used 42 vCPU-minutes."]}}